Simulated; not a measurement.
{"formula": "Rb3AuO", "space_group": "Pm-3m", "property": "Mössbauer parameters", "of": {"nucleus": "197Au"}, "method": {"name": "r²SCAN+rVV10", "program": "dft", "known_error": "In our tests on ten salts, and no alloy, its splittings missed the measured ones by 0.4 mm/s on average, and by as much where they were small."}, "notes": ["The parameters are for atoms at rest. They are calculated with harder PAW data than usual. Velocities are for the γ ray of 77.3 keV.", "The line was fitted to shifts from −1.47 to +2.45 mm/s, so one outside that range may be further off.", "The values leave out spin–orbit coupling.", "The remaining notes are on the crystal's structure and ground state.", "A real form can lie above another if it is made at high pressure or temperature. DFT can also misrank two forms, as r²SCAN puts rutile above anatase, and hcp Co above bcc.", "The ground state's two gaps alone don't show whether spin–orbit coupling has inverted the bands."], "caution": "The crystal's structure or ground state is in some doubt; see the notes after the results.", "values": {"sites": {"Au": {"isomer_shift_mm_per_s": null, "quadrupole_splitting_mm_per_s": 0}}}, "structure": {"cell": {"a": 5.45}, "sites": [["Rb", "3c", 0, 0.5, 0.5], ["Au", "1a", 0, 0, 0], ["O", "1b", 0.5, 0.5, 0.5]], "relaxed_in": "r²SCAN+rVV10", "starting_structure": "a measured one from the Crystallography Open Database"}, "ground_state": {"method": "r²SCAN+rVV10", "program": "dft", "energy_above_hull_meV_per_atom": 35, "magnetic_order": "none"}, "notes_on_the_results": {"notes": ["At Au the isomer shift comes out as +7.63 mm/s.", "By Löwdin's projections, Au's d orbitals hold 9.96 electrons. These counts move charge from anions to cations, so they compare only between sites with like neighbours, and to about 0.03 electron.", "The isomer shift is against a source in Pt, from the density at the nucleus by a straight line that is fitted to the measured shifts of 12 sites. It misses those by nearly a fifth of their range, so the shift isn't given as a value.", "The remaining notes are on the crystal's structure and ground state.", "Another structure of this formula, one built by analogy with a form of Rb₃OCl, in space group Pnma, lies 27 meV per atom below the crystal.", "In r²SCAN+rVV10, a gap as narrow as this crystal's is often half the real one, or less."]}, "run_times": {"this_property": ["r²SCAN+rVV10 single point with electric field gradients (5 atoms, 256 k-points, 800 eV cutoff): 17 s on 4 vCPUs (AMD EPYC).", "r²SCAN+rVV10 single point (5 atoms, 256 k-points): 6 s on 4 vCPUs (AMD EPYC).", "Together these used 92 vCPU-seconds."]}}